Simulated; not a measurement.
{"formula": "La3Ga3Al8", "space_group": "Immm", "property": "optical response and colour of a metal", "method": {"name": "r²SCAN", "program": "dft", "known_error": "In our tests on 21 metals, its reflectance near 633 nm missed the measured one by 4 percentage points in the median, but by 19 to 28 in copper, TiN and AuAl₂, and in an earlier test by 38 in VN."}, "notes": ["The spectrum is that of independent particles, without local fields or spin–orbit coupling. The free electrons' damping isn't calculated, but taken as 0.1 eV. The transitions between bands are smeared by 0.1 eV, and their lifetimes, which would smooth peaks and dips, are left out.", "A reflectance is a flat surface's at normal incidence, and the colour is that of its mirror reflection in daylight. They and ε are means over polarisations. The film is free-standing and has that mean ε, and the sunlight is AM1.5G. The sphere is far smaller than the wavelength, and a value for a range is a mean over photon energy. The dip is the lowest clear local minimum from 390 to 750 nm, and its place is only rough.", "r²SCAN misplaces the f levels of La, so the transitions from or to them are unreliable.", "The lowest plasmon is taken as the first energy at which ε₁ rises through zero with an ε₂ under 2, or under 5 if that zero is sharp. The strongest peak of energy loss can lie far higher. Over 8 eV ε₁ often grazes zero, so the plasmon can be many eV wide, and another zero could have counted. Its energy hasn't been tested against measurement."], "structure": {"cell": {"a": 4.472, "b": 10.188, "c": 12.922}, "sites": [["La", "2a", 0, 0, 0], ["La", "4i", 0, 0, 0.3216], ["Ga", "2d", 0.5, 0, 0.5], ["Ga", "4h", 0, 0.2222, 0.5], ["Al", "8l", 0, 0.2699, 0.14], ["Al", "8l", 0, 0.3695, 0.3346]], "relaxed_in": "r²SCAN", "starting_structure": "a calculated one from the Alexandria database"}, "values": {"unscreened_plasma_energy_of_free_electrons_eV": 4.05, "least_unscreened_plasma_energy_over_polarisations_eV": 3.62, "polarisation_of_plasmon_and_onset": "along c", "lowest_plasmon_eV": 13.57, "interband_onset_eV": null, "reflectance_percent": {"450 nm": 64, "550 nm": 63, "633 nm": 64, "650 nm": 64}, "permittivity_at_633_nm": {"ε1": -7.2, "ε2": 29}, "dip_in_reflectance": {"wavelength_nm": 490, "reflectance_percent": 63}, "interband_ε2": {"0.5 eV": 89, "0.75 eV": 67, "1 eV": 59, "1.25 eV": 43, "1.5 eV": 33, "2 eV": 28, "3 eV": 18, "5 eV": 6.7}, "plasmonic_quality_−ε1/ε2_at_633_nm": 0.25, "colour_CIELAB": {"L*": 84, "a*": 1, "b*": 0, "C*": 1}, "sunlight_absorbed_by_an_opaque_piece_percent": 33, "daylight_through_a_10_nm_film_percent": 16, "width_of_hyperbolic_range_eV": 0.0, "absorption_of_a_small_sphere_in_water_um2_per_um3": {"400 to 700 nm": 11, "700 to 1350 nm": 3.6}, "mean_interband_ε2_from_800_to_2500_nm": 56}, "ground_state": {"method": "r²SCAN", "program": "dft", "energy_above_hull_meV_per_atom": 64, "magnetic_order": "none"}, "notes_on_the_results": {"notes": ["The free electrons' plasma energy is 4.05 eV (4.2 along a, 3.6 along b and 4.3 along c). The plasmon is given for light polarised along c, where the crystal conducts best. With the transitions between bands, the lowest plasmon lies at 13.57 eV, where that polarisation's ε₁ rises through zero and ε₂, with the free electrons' part, is 0.14.", "For light polarised along c, the ε₂ of the transitions between bands is already over 1 at 0.3 eV, the lowest energy that is looked at, so no onset is given. A clear window, in which it stays under 1 just above the plasmon, is looked for only where the plasmon lies under 5 eV.", "At 633 nm, depending on the polarisation, it reflects 65% along a, 66% along b and 62% along c, a contrast of 4 points.", "The absorption of a small sphere of it in water has no strong, clear peak between 0.5 and 5 eV, but rises to 76 μm² per μm³ by 5 eV. The sphere's plasmon needs ε₁ near −3.5 and a small ε₂.", "From 0.58 eV to 0.86 eV, ε₁ is negative for one polarisation and positive for another. But to count as hyperbolic it has to be larger in size than ε₂ in both, and no such range is 0.05 eV wide. Within that stretch it comes nearest at 0.70 eV, where ε is −32 + 65i along a, 5.4 + 77i along b and −21 + 79i along c."]}, "run_times": {"this_property": ["r²SCAN single point with independent-particle optics (14 atoms, 288 k-points, 144-point k-mesh for the optics, 169 bands, k·p interpolation between the k-points): 49 s on 16 vCPUs (AMD EPYC)."]}}